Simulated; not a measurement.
{"formula": "HfGeO4", "space_group": "I4_1/a", "property": "surface energy and band edges", "of": {"face": "(1 0 1)", "termination": "O, with Ge at 0.40 Å beneath it as cut"}, "method": {"name": "r²SCAN on a slab, with HSE06 for the band edges that are marked so", "program": "our DFT code", "known_error": "In our tests on ten faces, ionisation energies were on average 0.4 eV off in HSE06 and 0.8 in r²SCAN, and up to 1.1 and 1.7 too low (MgO), and seven faces' affinities 0.3 and 0.4 eV off on average, and up to 0.9 and 1.2; the surface energy is untested."}, "notes": ["The band edges are the crystal's own, and leave out the face's states in the gap.", "The cut breaks 7.1 Ge–O (1.77 Å) and 7.1 Hf–O (2.13 Å) bonds per nm², for the two new faces together.", "The slab is bare and stoichiometric. A learned potential (PET-OMat) chose its cut and starting positions, from which r²SCAN relaxed it, with its middle held. A reconstruction may have been missed.", "The values leave out spin–orbit coupling.", "The remaining notes are on the crystal's structure and ground state.", "The gap in r²SCAN is typically 20 to 30% too narrow, by our tests."], "values": {"surface_energy_J_per_m2": 1.88, "ionisation_energy_eV": 8.26, "electron_affinity_eV": 3.26, "ionisation_energy_hse06_eV": 9.08, "electron_affinity_hse06_eV": 2.87, "gap_at_face_eV": 4.0, "filled_surface_states_above_valence_top_eV": 0.9, "empty_surface_states_below_conduction_bottom_eV": 0.11, "tensile_surface_stress_averaged_over_directions_N_per_m": -0.9, "outer_atoms_move_out_from_slab_middle_A": {"O": 0.05}}, "structure": {"origin_choice": 2, "cell": {"a": 4.854, "c": 10.52}, "sites": [["Hf", "4a", 0, 0.25, 0.125], ["Ge", "4b", 0, 0.25, 0.625], ["O", "16f", 0.1725, 0.0182, 0.2933]], "relaxed_in": "r²SCAN", "starting_structure": "a measured one from the Crystallography Open Database", "slab": {"atoms": 60, "thickness_A": 22.0, "surface_cell": {"a": 4.85, "b": 6.28, "gamma": 112.7}}}, "ground_state": {"method": "r²SCAN", "program": "our DFT code", "energy_above_hull_meV_per_atom": 0, "magnetic_order": "none"}, "notes_on_the_results": {"notes": ["Relaxing forms new Ge–O bonds of 1.92 Å in place of severed ones.", "Another cut of this face gives 1.78 J/m².", "The remaining notes are on the crystal's structure and ground state.", "An estimate puts this formula's other structure higher. It rests on a stored DFT result in VASP's r²SCAN+D4, shifted by a fit to the scale of our DFT code's r²SCAN. Only the shift depends on a structure that a learned potential relaxed."]}, "run_times": {"this_property": ["The learned potential PET-OMat, first guess at the structure, which DFT may not use (12 atoms): 10 s on 4 vCPUs (AMD EPYC).", "The learned potential PET-OMat, screening and relaxations of candidate slabs, 3 runs (at most 128 atoms): from 75 s (1 face) to 6.8 min (12 faces) on 16 vCPUs, summing to 10 min.", "Our DFT code, r²SCAN relaxation in a fixed cell, 8 runs (cell with vacuum): from 24 s (24 atoms, 16 k-points, 6 steps) to 4.7 min (60 atoms, 9 k-points, 9 steps) on 16 vCPUs (AMD EPYC), summing to 16 min.", "Our DFT code, r²SCAN single point, 8 runs: from 3 s (12 atoms, 5×5×5 k-mesh) to 16 s (24 atoms, 25 k-points, cell with vacuum) on 4 vCPUs (AMD EPYC), summing to 77 s.", "Our DFT code, r²SCAN single point, 7 runs (cell with vacuum): from 13 s (36 atoms, 20 k-points) to 28 s (60 atoms, 20 k-points) on 16 vCPUs (AMD EPYC), summing to 2.7 min.", "Our DFT code, r²SCAN single point with band energies, 4 runs (cell with vacuum): from 25 s (36 atoms, 25 k-points, bands at 38 k-points) to 66 s (60 atoms, 20 k-points, bands at 29 k-points) on 16 vCPUs (AMD EPYC), summing to 3.6 min.", "Our DFT code, r²SCAN single point with band energies, 2 runs (12 atoms, bands at 1 k-point): 3 s (4×4×4 k-mesh) and 3 s (75 k-points) on 4 vCPUs (AMD EPYC).", "Our DFT code, HSE06 single point with band energies (12 atoms, 4×4×4 k-mesh, bands at 2 k-points): 30 s on 16 vCPUs (AMD EPYC).", "Our DFT code, HSE06 single point, 4 runs (cell with vacuum): from 59 s (24 atoms, 9 k-points) to 4.4 min (36 atoms, 4 k-points) on 16 vCPUs (AMD EPYC), summing to 9.5 min.", "Together these used 11 vCPU-hours.", "These runs were for 4 cuts of its faces together."]}}